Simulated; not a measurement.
{"formula": "CrNb4S8", "space_group": "P6_3/mmc", "property": "band gap", "method": {"name": "HSE06, without phonons or spin–orbit coupling", "program": "dft", "known_error": "In our tests HSE06 left no gap in two magnets that are measured to have one of about 1 eV or more."}, "notes": ["The calculation keeps the crystal's symmetry, so it could miss a gap that needs orbitals or charges to order, or atoms to pair.", "Spin–orbit coupling, which is left out, can open a gap in a partly filled 4d or 5d shell.", "The remaining notes are on the crystal's structure and ground state.", "Without a U, r²SCAN can turn an insulating sulfide or selenide with moments into a metal, as r²SCAN did GaV₄S₈ in our tests, though most such metals had no gap in HSE06 either.", "r²SCAN can give a metal moments that are too large, or that the real one lacks, and can choose the wrong order."], "structure": {"cell": {"a": 6.682, "c": 12.106}, "sites": [["Cr", "2a", 0, 0, 0], ["Nb", "2b", 0, 0, 0.25], ["Nb", "6h", 0.4937, 0.9874, 0.25], ["S", "4f", "1/3", "2/3", 0.1185], ["S", "12k", 0.1661, 0.3322, 0.6212]], "relaxed_in": "r²SCAN", "starting_structure": "a calculated one from the Materials Project"}, "values": {"band_gap_eV": 0.0}, "ground_state": {"method": "r²SCAN", "program": "dft", "energy_above_hull_meV_per_atom": 0, "band_gap_eV": 0.0, "magnetic_order": "antiferromagnetic"}, "run_times": {"this_property": ["HSE06 single point with band energies, 2 runs (52 atoms, 8 k-points, bands at 3 k-points, spin-polarised): 17 min each on 32 vCPUs (AMD EPYC).", "PBEsol+U single point, 6 runs (52 atoms, 4 k-points, spin-polarised): 40 s to 2.0 min each on 4 vCPUs (AMD EPYC), summing to 8.8 min.", "PBEsol+U search for the lowest filling of the orbitals (52 atoms, 4 k-points, spin-polarised, light settings): 4.0 min on 16 vCPUs (AMD EPYC).", "Together these used 20 vCPU-hours."]}}